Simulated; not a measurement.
{"formula": "TeO3", "space_group": "R-3c", "property": "thermal expansion", "method": {"name": "the quasi-harmonic approximation to first order (Grüneisen's relation), by finite displacements in r²SCAN", "program": "The DFT code for the forces and stresses, with our own scripts for the phonons and their sums", "known_error": "In our test of r²SCAN on 31 insulators without moments, mostly simple and all bonded in three dimensions, the mean coefficient near 300 K was typically 9% from the measured one, and nine in ten were within 20%, while the seven whose axes were compared, all uniaxial, were typically 1 × 10⁻⁶/K off along an axis and 4 at worst, which a crystal that expands more may exceed."}, "notes": ["The phonons are frozen waves at 3 special wavevectors, in supercells of up to 16 atoms, with the crystal pulled and pushed by up to 0.8%.", "The modes and the stiffness are kept as at 0 K, so above 300 K a real crystal's coefficient usually rises further than these do.", "The full quasi-harmonic approximation, which lets the crystal soften as it swells and here, as a simplification, takes each frequency as a straight line in the strain, tends to overshoot in insulators.", "In our test, a finer set of wavevectors typically moved the Grüneisen parameter of a group of modes by under 0.1, but by up to 0.4, and its mean frequency by up to 6%.", "The listed modes are at the volume of 0 K, and their Grüneisen parameters are for pressure from all sides. A single mode's is less sure than a group's, above all at a low frequency.", "Left out are defects, melting and other changes of phase, and any anharmonicity beyond the modes' shift with strain.", "A mean coefficient is over the directions, and at one temperature unless a range is named. The bulk moduli are Reuss's bound. Those at 0 and 300 K are the static lattice's at those temperatures' volumes, so they have only the softening that comes from swelling. The modes are grouped by frequency, and their Grüneisen parameters are weighted by heat capacity. Those, the thermal pressures and any compliances are at the volume of 0 K with zero-point motion, and the mean coefficient is the thermal pressure over three times the modulus there.", "Wavevectors q are in the reciprocal axes of the conventional cell.", "The values leave out spin–orbit coupling.", "The remaining notes are on the crystal's structure and ground state.", "The gap in r²SCAN is typically 20 to 30% too narrow, by our tests."], "values": {"mean_linear_expansion_at_300_K_1e-6_per_K": 7.7, "expansion_by_axis_at_300_K_1e-6_per_K": {"a": 9.3, "b": 9.3, "c": 4.3}, "thermal_pressure_by_axis_at_300_K_MPa_per_K": {"a": 2.3, "b": 2.3, "c": 2.9}, "compliances_at_0_K_per_TPa": {"S11 + S12": 6.71, "S13": -2.03, "S33": 4.65}, "mean_linear_expansion_by_temperature_1e-6_per_K": {"100 K": 2.0, "200 K": 5.6, "300 K": 7.7, "400 K": 8.7, "500 K": 9.4, "700 K": 10.0, "1000 K": 10.4, "1300 K": 10.5}, "mean_linear_expansion_from_300_to_1000_K_1e-6_per_K": 9.6, "fully_quasi_harmonic_expansion_at_300_K_1e-6_per_K": 7.8, "mean_gruneisen_parameter_at_300_K": 0.91, "mean_frequency_by_third_of_the_modes_cm-1": {"lowest": 202, "middle": 365, "highest": 683}, "gruneisen_parameter_by_third_of_the_modes": {"lowest": 0.6, "middle": 1.2, "highest": 0.9}, "part_of_mean_expansion_by_third_of_the_modes_1e-6_per_K": {"lowest": 2.3, "middle": 3.7, "highest": 1.6}, "thermal_pressure_at_300_K_MPa_per_K": 2.3, "zero_point_swelling_percent_of_volume": 0.97, "volume_at_300_K_Å3_per_atom": 11.69, "density_at_300_K_g_per_cm3": 6.24, "static_bulk_modulus_GPa": 104, "bulk_modulus_at_0_K_GPa": 100, "bulk_modulus_at_300_K_GPa": 99, "heat_capacity_at_constant_pressure_at_300_K_J_per_K_mol_atoms": 17.9, "specific_heat_at_300_K_J_per_g_K": 0.409, "calculated_wavevectors": [{"at": "q = (0, 0, 3/2)", "percent_of_zone": 25.0, "modes_as_cm-1_and_gruneisen_parameter": [[180, 0.48], [180, 0.48], [180, 0.48], [180, 0.48], [232, 0.65], [232, 0.65], [266, 1.09], [266, 1.09], [266, 1.09], [266, 1.09], [330, 1.43], [330, 1.43], [425, 1.36], [425, 1.36], [445, 1.19], [445, 1.19], [445, 1.19], [445, 1.19], [705, 0.83], [705, 0.83], [705, 0.83], [705, 0.83], [849, 0.63], [849, 0.63]]}, {"at": "q = (1/2, 0, 1/2)", "percent_of_zone": 25.0, "modes_as_cm-1_and_gruneisen_parameter": [[170, 0.59], [170, 0.59], [186, 0.67], [186, 0.67], [224, 0.57], [224, 0.57], [231, 0.69], [231, 0.69], [294, 1.2], [294, 1.2], [347, 1.33], [347, 1.33], [386, 1.39], [386, 1.39], [441, 1.19], [441, 1.19], [487, 1.23], [487, 1.23], [683, 0.88], [683, 0.88], [701, 0.8], [701, 0.8], [851, 0.6], [851, 0.6]]}, {"at": "q = (0, 1/2, 1)", "percent_of_zone": 50.0, "modes_as_cm-1_and_gruneisen_parameter": [[95, 0.3], [98, 0.4], [130, -0.2], [227, 1.26], [239, 1.11], [244, 0.54], [259, 0.67], [267, 0.45], [268, 1.26], [308, 1.08], [310, 1.27], [355, 1.42], [363, 1.3], [409, 1.24], [441, 1.26], [477, 1.21], [477, 1.12], [509, 1.22], [640, 0.9], [726, 0.76], [732, 0.81], [740, 0.78], [820, 0.59], [830, 0.59]]}]}, "measured": ["Measured: density 5.07 g/cm³.", "Measured: density 5.08 g/cm³ (288 to 298 K).", "Measured: volume 11.27 Å³/atom (diffraction).", "Measured: volume 11.35 Å³/atom (diffraction)."], "structure": {"cell": {"a": 4.945, "c": 13.079}, "sites": [["Te", "6b", 0, 0, 0], ["O", "18e", 0.3644, 0, 0.25]], "relaxed_in": "r²SCAN", "starting_structure": "a measured one from the Crystallography Open Database"}, "ground_state": {"method": "r²SCAN", "program": "dft", "energy_above_hull_meV_per_atom": 0, "magnetic_order": "none"}, "notes_on_the_results": {"notes": ["The wavevectors were chosen by the learned potentials PET-OMAD and PET-MAD, which give 11.4 and 8.8 × 10⁻⁶/K for the mean coefficient, on structures that the potentials relaxed and DFT didn't. In our tests such a set typically missed a denser one's mean coefficient by 1%, and one time in ten by 4%, and an axis by three times as much.", "Modes with a negative Grüneisen parameter cancel under 1% of what the rest adds to the mean coefficient.", "In DFT the crystal has no imaginary mode at the wavevectors that were calculated for these numbers, near the volume that zero-point motion gives it. It is stable throughout the zone in the learned potentials PET-OMAD, PET-MAD and PET-OMat, on structures that the potentials relaxed and DFT didn't.", "A separate calculation of its harmonic spectrum, by frozen waves, found no imaginary mode at its own wavevectors."]}, "run_times": {"this_property": ["The learned potential PET-OMAD, relaxation, and quasi-harmonic phonons in supercells (8-atom unit cell): 2.2 min on 4 vCPUs (AMD EPYC).", "The learned potential PET-MAD, relaxation, and quasi-harmonic phonons in supercells (8-atom unit cell): 2.5 min on 4 vCPUs (AMD EPYC).", "The learned potential PET-OMat, relaxation, and quasi-harmonic phonons in supercells (8-atom unit cell): 2.3 min on 4 vCPUs (AMD EPYC).", "r²SCAN single point, 12 runs (8 atoms, 320 k-points): 5 to 7 s each on 4 vCPUs (AMD EPYC), summing to 72 s.", "r²SCAN single point, 64 runs (16 atoms): from 7 s (140 k-points) to 17 s (120 k-points) on 16 vCPUs (AMD EPYC), summing to 11 min.", "Together these used 3.4 vCPU-hours."]}}